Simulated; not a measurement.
{"formula": "Y3Pt2Si3", "space_group": "Cmcm", "property": "relaxed structure and formation energy", "method": {"name": "r²SCAN", "program": "dft", "known_error": "On alloys and other crystals with few anions or none in our tests, it missed measured formation enthalpies by 0.05 eV per atom and volumes by 1.5% on average. Its competing phases and elements may have used any of our builds. Put on one zero, their energies agreed within 0.13 meV per atom in nine of ten, but about one magnetic run in fifty ended in another state."}, "notes": ["A learned potential took the relaxation's first steps, and DFT finished it. No distortion of lower symmetry was looked for, except any that an order of spins or orbitals brings, so the crystal may be unstable against one.", "The values with spin–orbit coupling rest on a further run, with no atom moved. All the others leave it out.", "The hull is built from a list of measured and predicted phases of these elements, in the same method. Most of those were relaxed by a learned potential and then loosely by DFT, which in a few left the potential's cell as it was.", "In our tests the cohesive energies of 22 transition metals missed by 0.4 eV per atom on average, and a compound carries its elements' errors in proportion.", "The states at the Fermi level are averaged over about 0.1 eV.", "A label such as Y1 counts that element's sites, in the structure's order.", "The formation energy is relative to hcp Y (ferromagnetic in r²SCAN, unlike the real metal; the moments lower that metal by about 40 meV per Y atom), fcc Pt and diamond Si.", "Our list of phases has no other structure of this formula, so none was compared."], "values": {"formation_energy_eV_per_atom": -1.193, "energy_above_hull_meV_per_atom": 1, "cohesive_energy_eV_per_atom": 5.91, "band_gap_eV": 0.0, "states_at_fermi_level_per_eV_per_atom": 0.25, "unenhanced_sommerfeld_coefficient_mJ_per_K2_per_mol_of_atoms": 0.59, "density_g_per_cm3": 7.85, "volume_Å3_per_atom": 19.59, "magnetic_order": "none", "formation_energy_with_spin_orbit_eV_per_atom": -1.187, "band_gap_with_spin_orbit_eV": 0.0, "states_at_fermi_level_with_spin_orbit_per_eV_per_atom": 0.26, "dimensions_of_bonding": 3, "is_polar": false, "nearest_neighbours_Å": {"Pt–Si": 2.47, "Y–Pt": 2.96, "Y–Si": 2.97}, "neighbours": {"Y1": "5 Si (2 at 2.99, 2 at 3.06 and 1 at 3.07 Å), 4 Pt at 3.07 Å and 6 Y (2 at 3.51 and 4 at 3.70 Å)", "Y2": "4 Pt (1 at 2.96, 2 at 3.07 and 1 at 3.17 Å), 7 Si at 2.97 to 3.21 Å and 4 Y (1 at 3.51 and 3 at 3.70 Å)", "Pt": "4 Si (2 at 2.47, 1 at 2.54 and 1 at 2.82 Å) and 6 Y (1 at 2.96, 4 at 3.07 and 1 at 3.17 Å)", "Si1": "2 Pt at 2.54 Å (112° apart) and 7 Y (2 at 2.99, 4 at 3.02 and 1 at 3.07 Å)", "Si2": "3 Pt (2 at 2.47 and 1 at 2.82 Å), 1 Si at 2.53 Å and 6 Y at 2.97 to 3.21 Å"}, "shortest_distances_of_other_pairs_Å": {"Pt–Pt": 3.8}, "lowest_mixture_of_other_formulas": [{"formula": "YPtSi", "space_group": "Pmmn", "share_of_atoms": 0.75, "formation_energy_eV_per_atom": -1.292, "structure_is_by_analogy": true}, {"formula": "YSi", "space_group": "Cmcm", "share_of_atoms": 0.25, "formation_energy_eV_per_atom": -0.9, "structure_is_from": "the Materials Project"}], "energy_above_that_mixture_meV_per_atom": 1}, "structure": {"cell": {"a": 4.267, "b": 10.336, "c": 14.21}, "sites": [["Y", "4c", 0, 0.1251, 0.25], ["Y", "8f", 0, 0.4046, 0.11], ["Pt", "8f", 0, 0.3093, 0.6019], ["Si", "4c", 0, 0.8281, 0.25], ["Si", "8f", 0, 0.1124, 0.0352]], "relaxed_in": "r²SCAN", "before_relaxation": {"source": "a calculated one from the Alexandria database", "space_group": "Cmcm", "cell": {"a": 4.277, "b": 10.379, "c": 14.185}, "sites": [["Y", "4c", 0, 0.1287, 0.25], ["Y", "8f", 0, 0.409, 0.1112], ["Pt", "8f", 0, 0.3043, 0.6009], ["Si", "4c", 0, 0.8328, 0.25], ["Si", "8f", 0, 0.113, 0.0348]]}}, "notes_on_the_results": {"notes": ["The relaxed crystal is itself among the listed phases, one built by analogy with a form of Y₃Pd₂Si₃.", "No lower state came from starting with parallel spins.", "Its electrons could fill whole bands, but these overlap the next by at least 1.73 eV."]}, "run_times": {"relaxation_and_ground_state": ["The learned potential PET-MAD, first guess at the structure, which DFT may not use (16 atoms): 9 s on 4 vCPUs (Intel Xeon).", "r²SCAN single point, 2 runs (16 atoms): 18 s (120 k-points, light settings) and 21 s (40 k-points, spin-polarised) on 4 vCPUs (AMD EPYC).", "r²SCAN single point, 3 runs (16 atoms): from 10 s to 12 s (both of those: 120 k-points, spin-polarised, light settings) on 16 vCPUs (AMD EPYC), summing to 34 s.", "r²SCAN relaxation (16 atoms, 180 k-points, 7 steps): 24 s on 16 vCPUs (AMD EPYC).", "r²SCAN single point with band energies (16 atoms, 160 k-points, bands at 147 k-points): 20 s on 16 vCPUs (AMD EPYC).", "r²SCAN single point with density of states (16 atoms, 54 k-points, 432-point k-mesh for the density of states): 18 s on 16 vCPUs (AMD EPYC).", "r²SCAN+SOC single point with density of states (16 atoms, 54 k-points, 432-point k-mesh for the density of states): 38 s on 16 vCPUs (AMD EPYC).", "Together these used 39 vCPU-minutes."]}}